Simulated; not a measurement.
{"formula": "Sc4InSe6", "space_group": "Cmcm", "property": "orbital make-up of the electronic states", "method": {"name": "r²SCAN, with Löwdin's projections of the states", "program": "our DFT code", "known_error": "In our tests on 61 crystals, our DFT code and VASP agreed within 0.05 eV on a centre and 1 point on a share nine times in ten, but another choice of orbitals often changes a share by 10 to 60% of itself, and typically moves a centre by 0.1 eV, or by 0.3 for an early metal's d and 0.7 for a metal's p."}, "notes": ["Our DFT code projects the states on free atoms' orbitals, made orthogonal by Löwdin's method, and our own script averages over energy, so counts and shares are approximate.", "A shell's centre is the mean energy of the middle 80% of its filled states, over all its element's atoms, and its marks are the means around their 10% and 90% points. Its count includes its share of the bonds, so a formally empty shell has one too.", "Energies are from the Fermi level, and states are counted down to −17 eV. A shell may have gaps between its marks, so its centre is a mean and needn't be a level. Weight in a distant band can pull a mark far out, and the centre too.", "Densities of states are of both spins, and are converged to about 5%, except beside narrow peaks and in dips. Those at the Fermi level are averaged over about 0.1 eV, so beside a steep edge they take in its tail.", "The rest of the states lies in shells that aren't named, such as most elements' outer s, or in no orbital, as between the atoms. Most metals' empty p shells aren't projected on, so their neighbours' counts and shares take in part of that weight.", "The d shell of Sc is wide enough to take in part of the neighbours' states, so its weight in the filled states and at the Fermi level can be too high.", "These states are calculated without spin–orbit coupling, which would split In 5p and Se 4p."], "structure": {"cell": {"a": 3.901, "b": 12.982, "c": 20.413}, "sites": [["Sc", "8f", 0, 0.0895, 0.1302], ["Sc", "8f", 0, 0.3656, 0.0409], ["In", "4c", 0, 0.8268, 0.25], ["Se", "4a", 0, 0, 0], ["Se", "4c", 0, 0.1553, 0.25], ["Se", "8f", 0, 0.273, 0.5816], ["Se", "8f", 0, 0.4572, 0.1544]], "relaxed_in": "r²SCAN", "starting_structure": "a calculated one from the Alexandria database"}, "values": {"filled_shells": {"Sc 3d": {"electrons_per_atom": 1.7, "centre_eV": null, "lower_mark_eV": null, "upper_mark_eV": -0.5}, "In 5s": {"electrons_per_atom": 1.8, "centre_eV": -3.42, "lower_mark_eV": -6.3, "upper_mark_eV": -0.6}, "In 5p": {"electrons_per_atom": 1.1, "centre_eV": null, "lower_mark_eV": null, "upper_mark_eV": -2.1}, "Se 4p": {"electrons_per_atom": 4.7, "centre_eV": -4.02, "lower_mark_eV": -5.8, "upper_mark_eV": -2.4}}, "states_at_the_fermi_level_per_eV_per_atom": 0.28, "mean_states_per_eV_per_atom_in_ranges_from_the_fermi_level": {"−1.5 to 0 eV": 0.18, "−0.3 to 0 eV": 0.23, "0 to 0.3 eV": 0.31, "0 to 1.5 eV": 0.97}, "shares_at_the_fermi_level_percent": {"Sc 3d": 82, "Se 4p": 9, "In 5p": 2, "In 5s": 1, "the rest": 5}, "states_at_the_fermi_level_per_eV_per_atom_of_its_element": {"Sc 3d": 0.63, "In 5s": 0.041, "In 5p": 0.069, "Se 4p": 0.048}}, "ground_state": {"method": "r²SCAN", "program": "our DFT code", "energy_above_hull_meV_per_atom": 114, "magnetic_order": "none"}, "notes_on_the_results": {"notes": ["Part of Sc 3d lies far down, among the s bands, which pull its lower mark down to −9.3 eV, and can pull its centre too, which comes out at −3.66 eV, so neither is given as a value.", "Part of In 5p lies far down, among the s bands, which pull its lower mark down to −13.7 eV, and can pull its centre too, which comes out at −5.94 eV, so neither is given as a value.", "Within 1.5 eV of the Fermi level the density of states, per eV and atom and averaged over about 0.1 eV, is highest (2.04) at the upper end of that range. Unaveraged, it is under 0.002, as in a gap or a very light band, from about −1.57 to −1.37 eV."]}, "run_times": {"this_property": ["Our DFT code, r²SCAN single point with density of states (22 atoms, 300 k-points, 1,296-point k-mesh for the density of states): 7.1 min on 16 vCPUs (Intel Xeon)."]}}